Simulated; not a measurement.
{"series": "the Si 2p line of Si that is bonded to three O and one N at an interface, from that of the amorphous SiO₂ there, by the stack", "what_changes": "the stack, and the atom's own place and strain", "about": "These values are gathered from the members' own records, and the series may have further members that aren't given here. A pair of members is compared in the methods that have both. The methods disagree on it if two put it in opposite orders, each by more than any stated margin, and it's otherwise too close to tell if one is within that margin. Signs are counted likewise. A percentage is null where the mean size is within the margin. Agreement between methods doesn't show that they're right.", "quantities": [{"quantity": "its shift, in eV", "methods_and_checks": [{"for": ["Si182 in a stack of SiO₂ on GaN(1-100), 0.8 Å into the amorphous SiO₂ from interface 1", "Si206 in a stack of SiO₂ on the polar faces of GaN, 1.1 Å into the amorphous SiO₂ from interface 2"], "about": "XPS binding energies by ΔSCF in VASP 6.6.1, with plane waves to 420 eV and PAW potentials, in the screened hybrid HSE06, the meta-GGA r²SCAN and the GGA PBEsol, each self-consistent. A binding energy is the total energy with one core electron taken from one atom, less the ground state's, with the atoms held. The valence electrons relax about the hole. The hole is spherical and has no spin, and the other core electrons are frozen, so there are no multiplets, spin–orbit splittings, satellites or widths. The structures were relaxed beforehand in our DFT code's HSE06. The runs have the one k-point (¼, ¼, ¼). The electron leaves the cell, and the hole's periodic images are removed by this study's own solution of Komsa and Pasquarello's model, with the layers' calculated optical permittivities. That leaves a lone hole at its nearest interface, with the thick layer on each side going on for ever, and with any layer of under 8.5 Å between them as it is. No layer has free carriers. Each binding energy is calculated as a difference from the same line in a gas, and put on an absolute scale by the measured Si 2p at 107.3 eV in SiH₄ (as given in Ozaki, arXiv:1607.05544, 2016). A shift uses no measured value. The valence edge of GaN is its bulk's, at the layer's middle in the clean stack, in each functional's own bands, and a crystal's includes spin–orbit coupling. Its distance from this cell's last filled level is our DFT code's, with r²SCAN's for PBEsol. A measurement from the Fermi level is higher by that level's height over the edge. Against measurements, this study's HSE06 values (r²SCAN's at metals) were off on average by 0.32 eV (28.4%) in 55 shifts of atoms at interfaces or defects (with the right sign in 50 of the 51 of 0.3 eV or more), 0.33 eV (12.1%) in 16 shifts between layers (with the right sign in 16 of the 16 of 0.3 eV or more) and 0.42 eV (42% of a typical shift of 1 eV) in 38 lines counted from another element's or from a metal's Fermi level. Our marks are 25% with nine right signs in ten for each of the first two groups, and 0.5 eV for the third. By those, the first misses. Without GeO₂'s values, whose miss led us to change Ge's PAW file, the first group was 0.29 eV (26.6%) off, and the first misses. 49 more measured values have no calculated one. A measured peak's assignment to a bonding is itself often inferred, and some were measured on another shell, as Ga's and Ge's 3d. Of the shifts in the first two groups, Si's 36 were 0.20 eV (10.8%) off. As a test of the frozen core, HSE06's shifts between gas molecules were set against all-electron ΔSCF in PySCF: Si 2p was, on average over 5 shifts, 0.26 eV (12%) too large. Each value is one atom's, in one small model, and atoms of one bonding differ by a few tenths of an eV in a glass. The core is frozen but for the hole."}, {"for": ["Si192 in a stack of amorphous SiO₂ between TiN(001) electrodes with 1.7 more O per nm², 2.3 Å into the amorphous SiO₂ from the electrode's outer plane at interface 2"], "about": "XPS binding energies by ΔSCF in VASP 6.6.1, with plane waves to 420 eV and PAW potentials, in the meta-GGA r²SCAN, the meta-GGA LAK and the GGA PBEsol, each self-consistent. A binding energy is the total energy with one core electron taken from one atom, less the ground state's, with the atoms held. The valence electrons relax about the hole. The hole is spherical and has no spin, and the other core electrons are frozen, so there are no multiplets, spin–orbit splittings, satellites or widths. The structures were relaxed beforehand in our DFT code's r²SCAN. The runs have the one k-point (¼, ¼, 0), 0.2 eV of Gaussian smearing and no spin. The electron goes to the Fermi level, so the cell stays neutral. The hole's periodic images are removed by this study's own model of a Gaussian charge between grounded plates, with the oxide's calculated optical permittivity. The metal's electrons screen the hole, partly on its own atom, whose gain is counted in the bands within about 1 eV of the Fermi level. Holes are made only in the metal and within about 5.5 Å of it, since in so small a cell a further one and its images can pull the oxide's conduction band down to the Fermi level. Each binding energy is calculated as a difference from the same line in a gas, and put on an absolute scale by the measured Si 2p at 107.3 eV in SiH₄ (as given in Ozaki, arXiv:1607.05544, 2016). A shift uses no measured value. Against measurements, this study's HSE06 values (r²SCAN's at metals) were off on average by 0.32 eV (28.4%) in 55 shifts of atoms at interfaces or defects (with the right sign in 50 of the 51 of 0.3 eV or more), 0.33 eV (12.1%) in 16 shifts between layers (with the right sign in 16 of the 16 of 0.3 eV or more) and 0.42 eV (42% of a typical shift of 1 eV) in 38 lines counted from another element's or from a metal's Fermi level. Our marks are 25% with nine right signs in ten for each of the first two groups, and 0.5 eV for the third. By those, the first misses. Without GeO₂'s values, whose miss led us to change Ge's PAW file, the first group was 0.29 eV (26.6%) off, and the first misses. 49 more measured values have no calculated one. A measured peak's assignment to a bonding is itself often inferred, and some were measured on another shell, as Ga's and Ge's 3d. Of the shifts in the first two groups, Si's 36 were 0.20 eV (10.8%) off. As a test of the frozen core, HSE06's shifts between gas molecules were set against all-electron ΔSCF in PySCF: Si 2p was, on average over 5 shifts, 0.26 eV (12%) too large. Each value is one atom's, in one small model, and atoms of one bonding differ by a few tenths of an eV in a glass. The core is frozen but for the hole."}, {"for": ["Si206 in a stack of SiO₂ on the polar faces of Al₀.₂₅Ga₀.₇₅N, 1.1 Å into the amorphous SiO₂ from interface 2"], "about": "XPS binding energies by ΔSCF in VASP 6.6.1, with plane waves to 420 eV and PAW potentials, in the screened hybrid HSE06, the meta-GGA r²SCAN and the GGA PBEsol, each self-consistent. A binding energy is the total energy with one core electron taken from one atom, less the ground state's, with the atoms held. The valence electrons relax about the hole. The hole is spherical and has no spin, and the other core electrons are frozen, so there are no multiplets, spin–orbit splittings, satellites or widths. The structures were relaxed beforehand in our DFT code's HSE06. The runs have the one k-point (¼, ¼, ¼). The electron leaves the cell, and the hole's periodic images are removed by this study's own solution of Komsa and Pasquarello's model, with the layers' calculated optical permittivities. That leaves a lone hole at its nearest interface, with the thick layer on each side going on for ever, and with any layer of under 8.5 Å between them as it is. No layer has free carriers. Each binding energy is calculated as a difference from the same line in a gas, and put on an absolute scale by the measured Si 2p at 107.3 eV in SiH₄ (as given in Ozaki, arXiv:1607.05544, 2016). A shift uses no measured value. The valence edge of Al₀.₂₅Ga₀.₇₅N is its bulk's, at the layer's middle in the clean stack, in each functional's own bands, and a crystal's includes spin–orbit coupling. Its distance from this cell's last filled level is our DFT code's, with r²SCAN's for PBEsol. A measurement from the Fermi level is higher by that level's height over the edge. Against measurements, this study's HSE06 values (r²SCAN's at metals) were off on average by 0.32 eV (28.4%) in 55 shifts of atoms at interfaces or defects (with the right sign in 50 of the 51 of 0.3 eV or more), 0.33 eV (12.1%) in 16 shifts between layers (with the right sign in 16 of the 16 of 0.3 eV or more) and 0.42 eV (42% of a typical shift of 1 eV) in 38 lines counted from another element's or from a metal's Fermi level. Our marks are 25% with nine right signs in ten for each of the first two groups, and 0.5 eV for the third. By those, the first misses. Without GeO₂'s values, whose miss led us to change Ge's PAW file, the first group was 0.29 eV (26.6%) off, and the first misses. 49 more measured values have no calculated one. A measured peak's assignment to a bonding is itself often inferred, and some were measured on another shell, as Ga's and Ge's 3d. Of the shifts in the first two groups, Si's 36 were 0.20 eV (10.8%) off. As a test of the frozen core, HSE06's shifts between gas molecules were set against all-electron ΔSCF in PySCF: Si 2p was, on average over 5 shifts, 0.26 eV (12%) too large. Each value is one atom's, in one small model, and atoms of one bonding differ by a few tenths of an eV in a glass. The core is frozen but for the hole."}], "members": [{"member": "Si182 in a stack of SiO₂ on GaN(1-100), 0.8 Å into the amorphous SiO₂ from interface 1", "HSE06": -0.67, "r²SCAN": -0.7, "PBEsol": -0.68}, {"member": "Si192 in a stack of amorphous SiO₂ between TiN(001) electrodes with 1.7 more O per nm², 2.3 Å into the amorphous SiO₂ from the electrode's outer plane at interface 2", "note": "At a gate the oxide's mean line has the screening of up to three holes, which the metal screens unevenly, so it's uncertain by a few tenths of an eV.", "r²SCAN": -0.76, "LAK": -0.8, "PBEsol": -0.7}, {"member": "Si206 in a stack of SiO₂ on the polar faces of Al₀.₂₅Ga₀.₇₅N, 1.1 Å into the amorphous SiO₂ from interface 2", "HSE06": -0.74, "r²SCAN": -0.76, "PBEsol": -0.71}, {"member": "Si206 in a stack of SiO₂ on the polar faces of GaN, 1.1 Å into the amorphous SiO₂ from interface 2", "HSE06": -0.8, "r²SCAN": -0.81, "PBEsol": -0.76}], "agreement": {"margin": 0.1, "all methods": {"on_each_member's_sign": {"agree": 4, "disagree": 0}, "on_each_pair's_order": {"agree": 0, "disagree": 0, "too_close_to_tell": 6}}, "PBEsol against r²SCAN": {"on_each_member's_sign": {"agree": 4, "disagree": 0}, "on_each_pair's_order": {"agree": 0, "disagree": 0, "too_close_to_tell": 6}, "mean_difference": 0.045, "mean_absolute_difference_as_percent_of_the_mean_size": 5.9, "mean_absolute_difference_in_changes_between_members_as_percent_of_their_mean_size": null}, "HSE06 against r²SCAN": {"on_each_member's_sign": {"agree": 3, "disagree": 0}, "on_each_pair's_order": {"agree": 1, "disagree": 0, "too_close_to_tell": 2}, "mean_difference": 0.02, "mean_absolute_difference_as_percent_of_the_mean_size": 2.6, "mean_absolute_difference_in_changes_between_members_as_percent_of_their_mean_size": null}}}]}